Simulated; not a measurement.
{"formula": "GdMn2O5", "space_group": "Pbam", "property": "dielectric response", "method": {"name": "r²SCAN+U (U = 1.7 eV on Mn) finite displacements for the vibrations and the Born charges, by forces and Berry phases, and HSE06 perturbation theory for the electronic permittivity, at 0 K, in its magnetic order and averaged over that order's domains", "program": "dft", "known_error": "In our tests of this method on magnetic insulators in which HSE06 gave a value, most of them with a U, the electronic permittivity was typically 5% from the measured one (12 crystals, whose mean errors reached 10%), and the static one typically 7% (15, many measured at room temperature, whose mean errors reached 21%)."}, "notes": ["Perturbation theory here doesn't take r²SCAN with spin, so the electronic permittivity is HSE06's, on the same structure.", "The indices and the reflectance, at normal incidence, hold well below the gap and above the vibrations, and the polarisability is by Clausius and Mossotti's relation. A single permittivity is a mean over directions, and the single index and the reflectance follow from the mean electronic permittivity. The principal indices are listed lowest first, and the birefringence is their spread.", "Tensors have x along a and y in the plane of a and b, and a Born tensor is that of the atom at its site's listed position, with a row for each direction of the field. An element's sites are numbered in the structure's order.", "The listed frequencies are harmonic, at Γ and transverse, with each degenerate set given once. Stability away from Γ wasn't calculated.", "The remaining notes are on the crystal's structure and ground state.", "In our tests on oxides, the gap in r²SCAN with a U missed measured ones by 0.5 eV on average, and was about as often too wide as too narrow.", "r²SCAN+U can choose the wrong magnetic order, or give one to a crystal that really has none."], "values": {"static_permittivity": 13.8, "electronic_permittivity": 5.34, "ionic_permittivity": 8.44, "refractive_index": 2.31, "principal_refractive_indices": [2.121, 2.38, 2.421], "birefringence": 0.3, "reflectance_below_the_gap": 0.157, "electronic_polarisability_Å3_per_formula_unit": 12.7, "static_permittivity_tensor": [[12.0, 0, 0], [0, 13.6, 0], [0, 0, 15.7]], "electronic_permittivity_tensor": [[4.5, 0, 0], [0, 5.66, 0], [0, 0, 5.86]], "born_charges_e": [{"site": "Gd", "mean": 4.13, "tensor": [[4.38, 0.6, 0], [0.24, 3.96, 0], [0, 0, 4.04]]}, {"site": "Mn1", "mean": 4.0, "tensor": [[2.33, -0.48, 0], [-0.63, 4.06, 0], [0, 0, 5.6]]}, {"site": "Mn2", "mean": 3.18, "tensor": [[2.33, 0.18, 0], [0.42, 4.04, 0], [0, 0, 3.16]]}, {"site": "O1", "mean": -2.36, "tensor": [[-1.59, -0.11, 0], [-0.14, -2.85, 0], [0, 0, -2.64]]}, {"site": "O2", "mean": -2.45, "tensor": [[-1.85, -0.15, 0], [-0.03, -2.18, 0], [0, 0, -3.32]]}, {"site": "O3", "mean": -2.03, "tensor": [[-2.03, -0.58, 0], [-0.64, -1.17, 0], [0, 0, -2.9]]}, {"site": "O4", "mean": -2.23, "tensor": [[-1.78, 0.33, 0.1], [0.35, -2.93, 0.59], [0.26, 0.46, -1.98]]}], "infrared_active_frequencies_cm-1": [100, 110, 152, 153, 161, 165, 167, 217, 219, 249, 255, 264, 312, 324, 329, 357, 364, 396, 421, 435, 451, 460, 482, 485, 490, 498, 525, 532, 556, 562, 607, 621, 628, 635, 669, 690], "permittivity_that_each_adds": [0.03, 0.11, 0.49, 0.64, 0.27, 0.37, 0.07, 0.01, 0.04, 0.48, 0.06, 0.4, 0.0, 0.14, 0.01, 0.51, 0.02, 0.09, 0.04, 1.7, 0.18, 0.64, 0.86, 0.02, 0.04, 0.03, 0.35, 0.2, 0.03, 0.14, 0.24, 0.0, 0.12, 0.07, 0.0, 0.01], "other_optical_frequencies_cm-1": [106, 109, 110, 114, 139, 143, 153, 178, 200, 212, 216, 222, 228, 240, 240, 246, 254, 278, 292, 303, 304, 304, 327, 338, 346, 351, 355, 385, 431, 433, 434, 440, 448, 455, 458, 463, 470, 485, 492, 494, 514, 514, 523, 532, 541, 546, 558, 562, 573, 582, 599, 624, 627, 633, 675, 687, 690], "highest_polar_longitudinal_frequency_cm-1": 725}, "structure": {"cell": {"a": 7.352, "b": 8.552, "c": 5.701}, "sites": [["Gd", "4g", 0.1388, 0.3281, 0], ["Mn", "4e", 0, 0, 0.2558], ["Mn", "4h", 0.0881, 0.6501, 0.5], ["O", "4f", 0, 0.5, 0.2741], ["O", "4g", 0.1605, 0.0542, 0], ["O", "4h", 0.1513, 0.0657, 0.5], ["O", "8i", 0.1029, 0.7943, 0.2454]], "relaxed_in": "r²SCAN+U (U = 1.7 eV on Mn)", "starting_structure": "a measured one from the Crystallography Open Database"}, "ground_state": {"method": "r²SCAN+U", "program": "dft", "energy_above_hull_meV_per_atom": 0, "magnetic_order": "antiferromagnetic"}, "notes_on_the_results": {"notes": ["Of the 8.44 that the ions add to the mean permittivity, 1.70 comes from the vibration at 435 cm⁻¹ (kinetic energy 76% O and 24% Mn) and 0.86 from that at 482 cm⁻¹ (82% O and 18% Mn). The lowest vibration that adds 0.1 or more is at 110 cm⁻¹ (57% Gd, 27% Mn and 16% O), and adds 0.11. The polar vibrations' mean frequency, weighted by what each adds and taken over inverse squares, is 257 cm⁻¹.", "The lowest optical vibration's kinetic energy is 53% Gd, 24% Mn and 23% O, and the highest one's 94% O.", "The structure's symmetry forbids piezoelectricity.", "For comparison, the crystal was relaxed again and calculated wholly in PBEsol, with a U of 3.9 eV on Mn. Its volume there is 0.8% smaller. Its gap on the k-mesh is then 1.52 eV. That gives a mean electronic permittivity of 6.49 and a static one of 14.7, with the lowest vibration at 97 cm⁻¹. That relaxation, and any run in PBEsol with phonons or Berry phases, count in this record's times, but not in its values."]}, "run_times": {"this_property": ["r²SCAN+U finite-difference Γ-point phonons with their ground state (64 atoms, 24 k-points, spin-polarised): 4.1 h on 16 vCPUs (Intel Xeon).", "r²SCAN+U single point with Berry-phase polarisation, 57 runs (64 atoms, 40 k-points, spin-polarised): 1.9 to 9.5 min each on 16 vCPUs, summing to 3.5 h.", "HSE06 single point (64 atoms, 9 k-points, spin-polarised): 26 min on 16 vCPUs (Intel Xeon).", "HSE06 DFPT permittivity and Born charges with their ground state (64 atoms, 9 k-points, further k-points of its own for the field's response, spin-polarised): 35 min on 32 vCPUs (Intel Xeon).", "PBEsol+U single point, 2 runs (64 atoms, 12 k-points, spin-polarised): 60 to 78 s each on 4 vCPUs.", "PBEsol+U single point (64 atoms, 64 k-points, spin-polarised): 67 s on 16 vCPUs (AMD EPYC).", "PBEsol+U search for the lowest filling of the orbitals (64 atoms, 6 k-points, spin-polarised, light settings): 2.3 min on 4 vCPUs (AMD EPYC).", "PBEsol+U relaxation (64 atoms, 12 k-points, spin-polarised, 6 steps): 41 s on 16 vCPUs (AMD EPYC).", "PBEsol+U single point with band energies, 2 runs (64 atoms, 64 k-points, spin-polarised): 1.8 min (bands at 23 k-points) and 2.1 min (bands at 33 k-points) on 16 vCPUs.", "PBEsol+U DFPT Γ-point phonons, permittivity and Born charges with their ground state (64 atoms, 24 k-points, further k-points of its own for the field's response, spin-polarised): 19 min on 16 vCPUs (Intel Xeon).", "Together these used 155 vCPU-hours."]}}